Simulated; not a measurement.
{"formula": "MgSc2Se4", "space_group": "Fd-3m", "property": "point defect", "of": {"defect": "Mg vacancy"}, "method": {"name": "r²SCAN supercell at one k-point, searched from several starting structures in PBEsol, corrected for its size, and set against HSE06's band edges", "program": "VASP 6.6.1, with our DFT code for the band edges and the permittivity, and pydefect 0.10.1 for the correction"}, "notes": ["At a charge of 0 or above, the vacancy's holes can bond the anions around it in many ways. So further starting structures brought those anions together, or moved one towards the empty site. The most promising new structures, if any, were also relaxed in r²SCAN, and count where it finds them clearly lower. A still lower one isn't ruled out.", "The remaining notes are on the crystal's structure and ground state.", "The gap in r²SCAN is typically 20 to 30% too narrow, by our tests."], "caution": "Some of these results are doubtful; see the notes after them.", "structure": {"origin_choice": 2, "cell": {"a": 11.176}, "sites": [["Mg", "8a", 0.125, 0.125, 0.125], ["Sc", "16d", 0.5, 0.5, 0.5], ["Se", "32e", 0.2575, 0.2575, 0.2575]], "relaxed_in": "r²SCAN", "starting_structure": "a calculated one from the Materials Project"}, "values": {"host_band_gap_eV": 2.03, "stable_charges": [2, -2], "transition_levels": [{"charges": "+2/-2", "above_valence_band_eV": 0.4, "below_conduction_band_eV": 1.63}], "formation_energy_with_fermi_level_at_valence_band_top_eV": {"+4": 1.6, "+3": 1.28, "+2": 1.07, "+1": 2.29, "-2": 2.68}, "formation_energy_with_fermi_level_in_mid_gap_eV": 0.65, "growth_for_these_energies": {"favours_the_defect": "most", "chemical_potentials_from_elements_at_0_K_eV": {"Mg": -2.99}, "in_equilibrium_with": ["elemental Se", "solid Sc₂Se₃ from the Materials Project"]}, "opposite_growth": {"chemical_potentials_from_elements_at_0_K_eV": {"Mg": -0.8}, "in_equilibrium_with": ["solid MgSe from the Materials Project", "solid Sc₃Se₄ (structure by analogy)"], "adds_to_formation_energy_eV": 2.19}}, "ground_state": {"method": "r²SCAN", "program": "our DFT code", "energy_above_hull_meV_per_atom": 0, "magnetic_order": "none"}, "notes_on_the_results": {"notes": ["Charges from +4 to −2 were calculated, in a supercell of 56 atoms whose images lie 11.2 Å apart. There, at one mean-value k-point, away from Γ, VASP relaxed 37 defect structures with PBEsol, and then, with r²SCAN, the best at each charge that the defect held. A relaxation stops, often at its first step in the second functional, once it is predicted to gain under 4 meV more in the first or 8 meV in the second, and that gain is counted. One that runs out of steps may have up to 50 meV left. The size correction (after Kumagai and Oba) uses a static permittivity of 14.6.", "Aligned by the mean electrostatic potential, HSE06's valence-band top lies 0.25 eV below r²SCAN's, and its conduction-band bottom 0.24 eV above r²SCAN's, whose gap is 1.54 eV with the supercell's settings. Unless it is said below, a deep level stays put while those edges move, so its depth changes by that edge's shift.", "The level (+2/−2) takes more than one electron at once (negative U), and there the charge +1 lies 0.82 eV higher, 0 lies 0.52 eV higher by a hydrogen-like estimate and −1 lies 0.17 eV higher by a hydrogen-like estimate.", "At a charge of −2, its 4 nearest Se (at first 2.57 Å away) move by under 0.05 Å on average. At a charge of +2, one Se atom nearby moves 3.2 Å, into the empty site, and then has 3 Se at 2.53 Å.", "At a charge of +4 it or the atoms near it can rearrange, but the best such structure that was found misses being stable by 0.53 eV where it comes nearest: one Se atom nearby moves 2.7 Å, into the empty site, and then has 3 Se at 2.40 to 2.44 Å.", "With the Fermi level less than 0.69 eV below the conduction-band bottom its energy is below zero, so it would form until it had pushed the Fermi level back.", "At a charge of +2 it has in effect become Se on Mg's site beside a vacancy of Se. No barrier to that change was calculated, so a plain vacancy may persist, with other levels. Only the nearest neighbours are listed, so longer bonds may be left out.", "The remaining notes are on the crystal's structure and ground state.", "Learned potentials relaxed some other structures of this formula and put them higher, and DFT didn't calculate them, so one may still be lower."], "on_the_method": {"known_error": "This sort of defect wasn't checked systematically, but donors' levels deeper than 0.1 eV were 0.4 eV from measured ones on average, and anion vacancies' 0.6 eV; formation energies were 0.5 eV off for Schottky and Frenkel pairs, nearly all in halides, and a like calculation of neutral oxygen vacancies was 0.8 eV off."}}, "run_times": {"this_property": ["Our DFT code, r²SCAN single point (14 atoms, 3×3×3 k-mesh): 5 s on 4 vCPUs (AMD EPYC 9R45).", "Our DFT code, HSE06 single point (14 atoms, 3×3×3 k-mesh): 29 s on 16 vCPUs (AMD EPYC).", "Our DFT code, r²SCAN single point with band energies (14 atoms, 4×4×4 k-mesh, bands at 4 k-points): 10 s on 4 vCPUs (AMD EPYC).", "Our DFT code, r²SCAN DFPT Γ-point phonons, permittivity and Born charges with their ground state (14 atoms, 4×4×4 k-mesh, further k-points of its own for the field's response): 1.8 min on 4 vCPUs (AMD EPYC 9R45).", "pydefect, finite-size charge corrections, 38 runs: 2 to 3 s each on 4 vCPUs (AMD EPYC), summing to 86 s.", "Its runs, timed or not, include those on the perfect crystal, and any on an element, but not those behind its hull of competing phases."]}}